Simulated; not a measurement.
{"formula": "BP", "space_group": "P6_3mc", "property": "self-trapping of a carrier as a small polaron", "of": {"carrier": "electron"}, "method": {"name": "r²SCAN supercell at one k-point, searched from several distortions in PBEsol, with the carrier's self-interaction avoided by taking its energy from an orbital of the distorted, neutral cell and its forces from a run with a twentieth of it", "program": "VASP 6.6.1, with our DFT code for the permittivities", "known_error": "In 34 cases in oxides and halides, of which only three were free holes, it agreed with measurement on whether a carrier traps itself."}, "notes": ["A starting distortion around a single atom was calculated for B, and for no other element.", "The remaining notes are on the crystal's structure and ground state.", "A real form can lie above another if it is made at high pressure or temperature. DFT can also misrank two forms, as r²SCAN puts rutile above anatase, and hcp Co above bcc.", "The gap in r²SCAN is typically 20 to 30% too narrow, by our tests."], "structure": {"cell": {"a": 3.191, "c": 5.295}, "sites": [["B", "2b", "1/3", "2/3", 0], ["P", "2b", "1/3", "2/3", 0.3742]], "relaxed_in": "r²SCAN", "starting_structure": "a calculated one from the Materials Project"}, "values": {"trapping_energy_eV": 0.0}, "ground_state": {"method": "r²SCAN", "program": "our DFT code", "energy_above_hull_meV_per_atom": 14, "magnetic_order": "none"}, "notes_on_the_results": {"notes": ["The supercell has 72 atoms, and its images lie 9.6 Å apart. In that cell, at one mean-value k-point, away from Γ, VASP relaxed two starting distortions with PBEsol, in which none bound the electron, and then the likeliest of them with r²SCAN. In r²SCAN, at that k-point, the undistorted cell's lowest empty orbital is 56% on B and 44% on P, counting only what lies within spheres about the atoms, which would miss much of it if it is s-like.", "No self-trapped electron was found. From the likeliest starting structure it spread too far to count as localised in both functionals, even when the forces that it exerts on the atoms were artificially increased. So the trapping energy is given as 0. A large polaron, wider than the cell, isn't ruled out.", "The remaining notes are on the crystal's structure and ground state.", "The crystal lies 14 meV per atom above another structure of this formula, a measured one (COD 9008835) in space group F-43m."]}, "run_times": {"this_property": ["Our DFT code, r²SCAN single point (4 atoms, 245 k-points): 3 s on 4 vCPUs (Intel Xeon 6975P-C).", "Our DFT code, r²SCAN DFPT Γ-point phonons, permittivity and Born charges with their ground state (4 atoms, 405 k-points, further k-points of its own for the field's response): 23 s on 4 vCPUs (Intel Xeon)."]}}